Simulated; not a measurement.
{"material": "amorphous Ge₂₇Si₂₀Te₅₃", "nominal_atomic_percent": {"Ge": 27.0, "Si": 20.0, "Te": 53.0}, "how_its_cells_were_made": "A learned potential (a NEP) cooled 6 melts of about 100 atoms (starting temperature 1200 K) at 0.7 K/ps, under 0.3 GPa, and another, PET-MAD, annealed them. VASP, in r²SCAN+rVV10 without spin, then relaxed each glass's atoms and volume at 0 K. The melts were cooled under a load, which was chosen to bring six trial glasses near their measured densities. So fast a quench leaves more disorder than a real glass has, and the composition may really crystallise or unmix.", "cell": "Number 5 of 6. One cell's values scatter about the glass's.", "atoms_in_the_cell": {"Ge": 27, "Si": 20, "Te": 53}, "structure": {"method": "A learned potential's quench, last relaxed in r²SCAN+rVV10 by our DFT code.", "cubic_cell_side_angstrom": 14.893, "positions_angstrom": {"Ge": [[5.86, 3.12, 13.48], [9.35, 5.4, 13.41], [14.0, 7.9, 10.82], [8.66, 3.82, 11.21], [8.65, 10.95, 6.65], [3.37, 12.48, 0.35], [4.58, 5.33, 3.91], [10.48, 1.82, 6.87], [4.81, 3.63, 0.73], [11.27, 4.45, 7.71], [5.13, 9.35, 3.81], [13.16, 13.06, 8.88], [12.22, 1.57, 1.11], [13.14, 13.98, 12.86], [1.44, 5.05, 12.33], [4.88, 1.06, 1.33], [10.76, 8.43, 1.11], [8.3, 2.67, 7.92], [4.95, 8.93, 7.42], [5.4, 8.87, 1.36], [13.05, 6.79, 14.39], [7.35, 12.64, 0.68], [10.82, 1.02, 9.69], [12.16, 4.01, 1.9], [6.78, 9.06, 5.7], [5.32, 13.83, 14.81], [0.01, 11.01, 8.54]], "Si": [[10.79, 14.42, 1.13], [4.33, 1.46, 12.59], [4.01, 11.02, 8.08], [1.59, 13.91, 14.39], [8.06, 9.26, 13.69], [3.64, 7.52, 4.34], [4.27, 11.54, 4.27], [14.86, 13.8, 1.25], [12.05, 4.22, 4.32], [7.35, 10.21, 0.86], [7.6, 13.76, 2.77], [12.86, 1.28, 6.57], [7.22, 10.31, 9.88], [11.71, 12.92, 6.9], [5.8, 4.86, 5.89], [3.0, 12.7, 2.67], [3.3, 7.36, 6.69], [1.62, 5.57, 1.97], [0.67, 6.78, 9.38], [12.29, 4.63, 9.87]], "Te": [[13.38, 10.34, 10.65], [0.61, 13.03, 12.24], [12.65, 12.74, 0.36], [7.08, 6.91, 13.64], [7.04, 11.05, 12.27], [2.34, 10.86, 9.95], [10.06, 13.67, 3.4], [7.64, 6.52, 5.33], [12.18, 6.73, 4.52], [10.56, 9.29, 13.55], [3.79, 2.72, 10.48], [10.14, 5.74, 1.27], [14.01, 3.34, 5.67], [3.19, 0.26, 3.22], [2.79, 6.78, 10.69], [5.25, 14.09, 12.22], [3.53, 9.98, 14.69], [6.37, 12.92, 4.82], [11.66, 6.81, 10.96], [8.4, 2.88, 14.04], [13.61, 1.48, 13.75], [6.38, 2.4, 6.2], [5.59, 4.72, 11.43], [9.22, 13.88, 14.14], [8.81, 5.11, 8.61], [0.4, 7.54, 13.13], [2.48, 3.8, 3.5], [3.18, 5.64, 14.83], [11.31, 3.0, 11.56], [2.72, 12.11, 6.22], [7.24, 1.31, 2.51], [4.11, 5.17, 7.7], [14.45, 4.69, 0.69], [1.4, 7.77, 3.14], [14.42, 1.07, 2.5], [13.83, 0.78, 8.85], [6.11, 12.31, 8.72], [6.5, 4.93, 2.22], [13.29, 8.7, 1.4], [11.31, 13.45, 10.94], [9.53, 10.08, 9.03], [11.33, 10.69, 5.84], [9.03, 9.57, 2.65], [13.25, 14.1, 5.24], [14.83, 4.37, 9.76], [9.47, 14.15, 7.08], [12.0, 6.97, 7.31], [9.94, 2.89, 4.46], [5.98, 8.14, 9.67], [7.98, 1.35, 10.17], [2.25, 1.48, 14.08], [0.57, 11.96, 2.86], [0.78, 7.54, 6.99]]}}, "density": {"method": "The volume that VASP's r²SCAN+rVV10 gave after the learned potential's quench.", "known_error": "It was about 4% under the measured density in 32 chalcogenide glasses and films.", "g_per_cm3": 4.67}, "thermal_conductivity": {"method": "Calculated by the harmonic theory of Allen and Feldman, in r²SCAN+rVV10 without spin, by our plane-wave PAW DFT code. That relaxed the cell's atoms again at its volume, to 0.003 eV/Å, and found its force constants by perturbation theory, at 300 eV and Γ. They were interpolated to 4×4×4 wavevectors. The long-ranged forces of the Born charges are left out in this cell, where the filled and empty levels at that k-point, which may be a defect's, lie within 0.5 eV, and the levels there are smeared by 0.05 eV. A mode's diffusivity sums its couplings to the others by the heat flux, and we gave that sum's delta function a Gaussian's standard deviation of 0.36 meV, which is four spacings of the lower half of the modes. The modes have Bose–Einstein statistics, and the structure is frozen at every temperature. Anharmonicity, the long free paths of sound waves, any electrons' heat and a film's interfaces are left out.", "known_error": "It usually reads low, and it failed its check on changes. For about 35 chalcogenide glasses and films at room temperature, it gave a median of about 0.75 of the measured value, and 0.6 to 1.15 for eight in ten. Most bulk selenides read about 0.7, as did Ge₂Sb₂Te₅, the best-measured film, while one laboratory's films and two Te-rich glasses mostly read high. It followed the changes among bulk Ge–Ga–Se glasses, but among like tellurides it did worse than assuming none. Other temperatures are unchecked, and many such glasses soften or crystallise below 600 K.", "at_300_k_w_per_m_k": 0.126, "along_x_y_and_z_at_300_k_w_per_m_k": [0.126, 0.116, 0.135], "by_temperature_w_per_m_k": {"100 K": 0.116, "150 K": 0.121, "200 K": 0.124, "250 K": 0.125, "300 K": 0.126, "400 K": 0.126, "500 K": 0.127, "600 K": 0.127}}, "run_times": ["r²SCAN+rVV10 relaxation, perturbation theory and Allen–Feldman sums in our DFT code (100 atoms): 977 s on 16 vCPUs (AMD EPYC)."]}